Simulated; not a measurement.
{"formula": "Ba2Ga2Ge2P", "space_group": "C2/m", "property": "electric field gradients and quadrupole couplings", "method": {"name": "r²SCAN", "program": "dft", "known_error": "In our tests on 74 crystals, 83 quadrupole couplings of various elements lay typically 10% from the measured ones, and within 25% four times in five, though small ones can be far off."}, "notes": ["The gradients are for atoms at rest. Vzz is the tensor's principal value of largest size. A coupling is the size of eQVzz/h, for the isotope's tabulated quadrupole moment Q (Stone, IAEA, INDC(NDS)-0833, 2021)."], "caution": "Some of these results are doubtful; see the notes after them.", "values": {"sites": {"Ba": {"Vzz_1e21_V_per_m2": 11.1, "asymmetry": 0.07, "isotope": "137Ba", "quadrupole_coupling_size_MHz": 63.4, "highest_NQR_line_MHz": 31.7}, "Ga": {"Vzz_1e21_V_per_m2": -4.41, "asymmetry": 0.87, "Vzz_axis": "at 81° to its shortest bond (to P)", "isotope": "69Ga", "quadrupole_coupling_size_MHz": 18.2, "highest_NQR_line_MHz": 10.2}, "Ge": {"Vzz_1e21_V_per_m2": -6.99, "asymmetry": 0.01, "isotope": "73Ge", "quadrupole_coupling_size_MHz": 33.2, "highest_NQR_line_MHz": 5.52}, "P": {"Vzz_1e21_V_per_m2": 8.22, "asymmetry": 0.42}}}, "structure": {"cell": {"a": 10.796, "b": 4.928, "c": 8.459, "beta": 127.34}, "sites": [["Ba", "4i", 0.4285, 0, 0.1808], ["Ga", "4i", 0.2202, 0, 0.3525], ["Ge", "4i", 0.1484, 0, 0.5961], ["P", "2a", 0, 0, 0]], "relaxed_in": "r²SCAN", "starting_structure": "a calculated one from the Alexandria database"}, "ground_state": {"method": "r²SCAN", "program": "dft", "energy_above_hull_meV_per_atom": 98, "magnetic_order": "none"}, "notes_on_the_results": {"notes": ["By Löwdin's projections, Ga's p orbital along the axis of Vzz holds 0.69 electrons, and the two across it 0.60 each on average. These counts move charge from anions to cations, so they compare only between sites with like neighbours, and to about 0.03 electron. In our tests an imbalance of under 0.2 electron followed the gradient poorly.", "At Ba, Ge and P, a coarser mesh of k-points may change the gradient by up to a quarter, or by 0.04 × 10²¹ V/m² where it is small.", "Where the asymmetry is near 1, Vzz's sign and axis say little."]}, "run_times": {"this_property": ["r²SCAN single point with electric field gradients, 2 runs (7 atoms): 20 s (1,080 k-points) and 22 s (2,430 k-points) on 16 vCPUs.", "r²SCAN single point (7 atoms, 500 k-points): 6 s on 16 vCPUs (AMD EPYC).", "Together these used 13 vCPU-minutes."]}}